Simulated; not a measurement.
{"formula": "Au4GaSn5", "space_group": "Immm", "property": "orbital make-up of the electronic states", "method": {"name": "r²SCAN, with Löwdin's projections of the states", "program": "our DFT code", "known_error": "In our tests on 61 crystals, our DFT code and VASP agreed within 0.05 eV on a centre and 1 point on a share nine times in ten, but another choice of orbitals often changes a share by 10 to 60% of itself, and typically moves a centre by 0.1 eV, or by 0.3 for an early metal's d and 0.7 for a metal's p."}, "notes": ["Our DFT code projects the states on free atoms' orbitals, made orthogonal by Löwdin's method, and our own script averages over energy, so counts and shares are approximate.", "A shell's centre is the mean energy of the middle 80% of its filled states, over all its element's atoms, and its marks are the means around their 10% and 90% points. Its count includes its share of the bonds, so a formally empty shell has one too.", "Energies are from the Fermi level, and states are counted down to −12 eV, or −17 for Ga 4s, Ga 4p, Sn 5s and Sn 5p. A shell may have gaps between its marks, so its centre is a mean and needn't be a level. Weight in a distant band can pull a mark far out, and the centre too.", "Densities of states are of both spins, and are converged to about 5%, except beside narrow peaks and in dips. Those at the Fermi level are averaged over about 0.1 eV, so beside a steep edge they take in its tail.", "The rest of the states lies in shells that aren't named, such as most elements' outer s, or in no orbital, as between the atoms. Most metals' empty p shells aren't projected on, so their neighbours' counts and shares take in part of that weight.", "These states are calculated without spin–orbit coupling, which would split Au 5d and Sn 5p."], "structure": {"cell": {"a": 4.289, "b": 7.246, "c": 15.924}, "sites": [["Au", "4g", 0, 0.2146, 0], ["Au", "4i", 0, 0, 0.2943], ["Ga", "2b", 0, 0.5, 0.5], ["Sn", "2c", 0.5, 0.5, 0], ["Sn", "8l", 0, 0.2715, 0.1693]], "relaxed_in": "r²SCAN", "starting_structure": "a calculated one from the Alexandria database"}, "values": {"filled_shells": {"Au 5d": {"electrons_per_atom": 9.6, "centre_eV": -5.21, "lower_mark_eV": -6.4, "upper_mark_eV": -3.9}, "Ga 4s": {"electrons_per_atom": 1.6, "centre_eV": -5.73, "lower_mark_eV": -8.5, "upper_mark_eV": -1.3}, "Ga 4p": {"electrons_per_atom": 1.8, "centre_eV": -3.75, "lower_mark_eV": -7.5, "upper_mark_eV": -0.5}, "Sn 5s": {"electrons_per_atom": 1.7, "centre_eV": -6.95, "lower_mark_eV": -9.8, "upper_mark_eV": -1.9}, "Sn 5p": {"electrons_per_atom": 2.5, "centre_eV": -3.23, "lower_mark_eV": -7.3, "upper_mark_eV": -0.5}}, "states_at_the_fermi_level_per_eV_per_atom": 0.38, "mean_states_per_eV_per_atom_in_ranges_from_the_fermi_level": {"−1.5 to 0 eV": 0.43, "−0.3 to 0 eV": 0.39, "0 to 0.3 eV": 0.39, "0 to 1.5 eV": 0.39}, "shares_at_the_fermi_level_percent": {"Sn 5p": 58, "Ga 4p": 11, "Sn 5s": 10, "Au 5d": 9, "Ga 4s": 2, "the rest": 9}, "states_at_the_fermi_level_per_eV_per_atom_of_its_element": {"Au 5d": 0.085, "Ga 4s": 0.091, "Ga 4p": 0.43, "Sn 5s": 0.079, "Sn 5p": 0.44}}, "ground_state": {"method": "r²SCAN", "program": "our DFT code", "energy_above_hull_meV_per_atom": 73, "magnetic_order": "none"}, "notes_on_the_results": {"notes": ["Within 1.5 eV of the Fermi level the density of states, per eV and atom and averaged over about 0.1 eV, is highest (0.49) at −0.80 eV. Within 1.5 eV of the Fermi level it is lowest (0.35) at +0.50 eV."]}, "run_times": {"this_property": ["Our DFT code, r²SCAN single point with density of states (10 atoms, 9×9×9 k-mesh, 16×16×16 k-mesh for the density of states): 65 s on 16 vCPUs (AMD EPYC)."]}}